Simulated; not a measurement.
{"formula": "Cd2GeSiP4", "space_group": "I-4", "property": "point defect", "of": {"defect": "Ge on Cd's site", "site": ["Cd", "2a", 0, 0, 0]}, "method": {"name": "r²SCAN supercell at one k-point, searched from several starting structures in PBEsol, corrected for its size, and set against HSE06's band edges", "program": "VASP 6.6.1, with our DFT code for the band edges and the permittivity, and pydefect 0.10.1 for the correction", "known_error": "This sort of defect wasn't checked systematically, but donors' levels deeper than 0.1 eV were 0.4 eV from measured ones on average, and anion vacancies' 0.6 eV; formation energies were 0.5 eV off for Schottky and Frenkel pairs, nearly all in halides, and a like calculation of neutral oxygen vacancies was 0.8 eV off."}, "notes": ["The remaining notes are on the crystal's structure and ground state.", "The gap in r²SCAN is typically 20 to 30% too narrow, by our tests."], "caution": "Some of these results are doubtful; see the notes after them.", "values": {"host_band_gap_eV": 2.08, "stable_charges": [2, 1, 0], "transition_levels": [{"charges": "+2/+1", "above_valence_band_eV": 0.84, "below_conduction_band_eV": 1.24}, {"charges": "+1/0", "above_valence_band_eV": 1.14, "below_conduction_band_eV": 0.94}], "formation_energy_with_fermi_level_at_valence_band_top_eV": {"+2": -0.62, "+1": 0.23, "0": 1.36, "-1": 3.58, "-3": 7.78, "-4": 10.11}, "formation_energy_with_fermi_level_in_mid_gap_eV": 1.27, "growth_for_these_energies": {"favours_the_defect": "most", "chemical_potentials_from_elements_at_0_K_eV": {"Ge": 0.0, "Cd": -0.59}, "in_equilibrium_with": ["solid CdSiP₂ from the Materials Project", "solid GeP from the Materials Project"]}, "opposite_growth": {"chemical_potentials_from_elements_at_0_K_eV": {"Ge": -0.07, "Cd": -0.07}, "in_equilibrium_with": ["solid CdSiP₂ from the Materials Project", "solid CdP₂ from the Materials Project", "solid Cd₃P₂ from the Materials Project"], "adds_to_formation_energy_eV": 0.59}, "unpaired_electrons": {"+2": 0, "+1": 1, "0": 0}, "capture_of_a_carrier": {"charge_before": 0, "captures": "hole", "zero_phonon_line_eV": 1.14, "relaxation_energy_eV": 0.3, "mean_phonon_energy_meV": 29, "huang_rhys_factor": 10.3, "classical_barrier_to_nonradiative_capture_eV": 0.58, "emission_peak_if_radiative_eV": 0.84, "emission_width_at_300_K_eV": 0.31}}, "structure": {"cell": {"a": 5.728, "c": 10.65}, "sites": [["Cd", "2a", 0, 0, 0], ["Cd", "2c", 0, 0.5, 0.25], ["Ge", "2b", 0, 0, 0.5], ["Si", "2d", 0, 0.5, 0.75], ["P", "8g", 0.2101, 0.2561, 0.628]], "relaxed_in": "r²SCAN", "starting_structure": "a calculated one from the Open Quantum Materials Database"}, "ground_state": {"method": "r²SCAN", "program": "our DFT code", "energy_above_hull_meV_per_atom": 0, "magnetic_order": "none"}, "notes_on_the_results": {"notes": ["Charges from +2 to −4 were calculated, in a supercell of 48 atoms whose images lie 10.5 Å apart. There, at one mean-value k-point, away from Γ, VASP relaxed 25 defect structures with PBEsol, and then, with r²SCAN, the best at each charge that the defect held. A relaxation stops, often at its first step in the second functional, once it is predicted to gain under 4 meV more in the first or 8 meV in the second, and that gain is counted. One that runs out of steps may have up to 50 meV left. The size correction (after Kumagai and Oba) uses a static permittivity of 12.5 to 12.8 by axis. Of two sites it is on the one that is lowest at a charge of +2, by 0.05 eV in PBEsol. Its other charges were started only there, and on another site its levels may differ.", "Aligned by the mean electrostatic potential, HSE06's valence-band top lies 0.28 eV below r²SCAN's, and its conduction-band bottom 0.18 eV above r²SCAN's, whose gap is 1.63 eV with the supercell's settings. Unless it is said below, a deep level stays put while those edges move, so its depth changes by that edge's shift.", "No negative state was found to be stable in the gap (though the crossing (0/−1) lies only 0.13 eV inside the conduction band).", "At a charge of +2, it has 4 P at 2.42 Å, where Cd had 4 P at 2.56 Å. At a charge of +1, with one unpaired electron and 58% of the atoms' spin on one Ge and two P, it has 4 P at 2.50 Å, where Cd had 4 P at 2.56 Å. At a charge of 0, it has 4 P at 2.50 to 2.55 Å, where Cd had 4 P at 2.56 Å, and lies 0.3 Å off the site.", "At a charge of −4 it or the atoms near it can rearrange, but the best such structure that was found misses being stable by 0.41 eV where it comes nearest: it has 4 P at 2.34 to 2.51 Å, where Cd had 4 P at 2.56 Å, and lies 0.7 Å off the site, and one P atom has moved 0.9 Å towards the defect's site.", "At a charge of 0 the defect can capture a hole from the valence-band top, which frees 1.14 eV. The atoms then move, by 3.9 amu^½ Å in mass-weighted distance, and give 0.30 eV to phonons, so the emission peaks at 0.84 eV. Of that relaxation, 0.03 eV is the correction for the cell's size, mostly for the ions' polarisation beyond it. The motion and its forces are only those within the cell. By the forces that set off that motion, the phonons' mean energy is 29 meV, and so the Huang–Rhys factor is 10. That makes the band 0.22 eV wide at half its height in the cold, and 0.31 eV at 300 K. The two states' parabolas cross 0.58 eV up, which is the classical barrier to capture without light. Any error in HSE06's gap passes into these energies. Stiff modes rule the phonons' mean energy, so the Huang–Rhys factor is a lower bound. In our tests in GaN, this method's emission peaks were 0.15 to 0.9 eV too low.", "At a charge of −4 at least one starting structure didn't settle, or rearranged the whole cell, and is left out.", "These numbers aren't settled, and are only for information. With the Fermi level at the valence-band top, the formation energy came out at 5.94 eV at a charge of −2.", "With the Fermi level less than 0.31 eV above the valence-band top its energy is below zero, so it would form until it had pushed the Fermi level back.", "At a charge of −1, where it isn't stable, the last carriers may be the band's own, which only so small a cell holds near the defect. Only the nearest neighbours are listed, so longer bonds may be left out."]}, "run_times": {"this_property": ["Our DFT code, r²SCAN single point (8 atoms, 4×4×4 k-mesh): 10 s on 4 vCPUs (AMD EPYC).", "Our DFT code, HSE06 single point with band energies (8 atoms, 4×4×4 k-mesh, bands at 1 k-point): 28 s on 16 vCPUs (AMD EPYC).", "Our DFT code, r²SCAN single point with band energies (8 atoms, 5×5×5 k-mesh, bands at 4 k-points): 7 s on 4 vCPUs (AMD EPYC).", "Our DFT code, r²SCAN DFPT Γ-point phonons, permittivity and Born charges with their ground state (8 atoms, 5×5×5 k-mesh, further k-points of its own for the field's response): 30 s on 16 vCPUs (AMD EPYC).", "pydefect, finite-size charge corrections, 29 runs: 2 to 4 s each on 4 vCPUs, summing to 67 s.", "Its runs, timed or not, include those on the perfect crystal, and any on an element, but not those behind its hull of competing phases."]}}